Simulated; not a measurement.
{"formula": "TiOCl", "space_group": "Pmmn", "property": "vacancy", "of": {"defect": "Ti vacancy", "charge": 0}, "method": {"name": "r²SCAN+U+rVV10 (U = 1.4 eV on Ti) supercell, relaxed in a fixed cell", "program": "dft", "known_error": ""}, "notes": ["It is in an antiferromagnetic supercell of 72 atoms that repeats every 10.5 Å.", "With a U, the energy of elemental Ti has a shift that is fitted to measured formation enthalpies.", "In the compound the chemical potential of Ti is at most its element's, and wherever it is lower, the vacancy costs less by as much.", "Only the neutral defect was calculated, though in a crystal with a gap a charged one may cost less.", "The remaining notes are on the crystal's structure and ground state.", "r²SCAN+U+rVV10 can choose the wrong magnetic order, or give one to a crystal that really has none.", "A U can give moments to a compound with one d electron that really has none, as it does the metal SrVO₃, and VO₂, whose ions really pair."], "caution": "Some of these results are doubtful; see the notes after them.", "structure": {"origin_choice": 2, "cell": {"a": 3.414, "b": 3.774, "c": 7.973}, "sites": [["Ti", "2a", 0.25, 0.25, 0.1204], ["O", "2b", 0.25, 0.75, 0.0549], ["Cl", "2b", 0.25, 0.75, 0.6654]], "relaxed_in": "r²SCAN+U+rVV10 (U = 1.4 eV on Ti)", "starting_structure": "a measured one from the Crystallography Open Database"}, "values": {"formation_energy_with_its_atom_put_in_its_element_eV": 4.23, "element_as": "Ti's fitted energy", "change_of_net_moment_muB": 2.0}, "ground_state": {"method": "r²SCAN+U+rVV10", "program": "dft", "energy_above_hull_meV_per_atom": 0, "magnetic_order": "antiferromagnetic"}, "notes_on_the_results": {"notes": ["Those differ slightly, which adds to the error of any difference between the runs, and can by itself fail a check.", "Relaxing moves the nearest atoms: 4 O by 0.12 to 0.29 Å outwards.", "The crystal's gap in r²SCAN+U+rVV10 is 1.39 eV, and the vacancy leaves no level deep in it, and no free electrons or holes. Its empty levels lie down to about 0.2 eV under the conduction band, and its filled levels lie up to about 0.1 eV above the valence band.", "If Ti's charge in the crystal is +3, as was assumed, its vacancy leaves three holes. A U can hold them on single atoms, so relaxations were started with them on chosen atoms, and with none chosen. In the lowest, they go mainly to 2 Ti at 3.2 Å and 1 Ti at 3.4 Å from the empty site. The moment within those atoms' spheres is 0.0 μB, against 0.7 in the crystal. Of the three starts, one ended in that state. The start on 1 Ti at 3.2 Å, 1 Ti at 3.4 Å and 1 Ti at 5.1 Å ended with them on 1 Ti at 3.2 Å and 2 Ti at 3.4 Å, 0.05 eV higher. The start with none chosen ended with them on 2 Ti at 3.2 Å and 1 Ti at 3.4 Å, 0.13 eV higher, and with a net moment of 0.0 μB in the cell against the lowest's 2.0. No start put a lone hole on a single anion. Other placements may be lower.", "A learned potential (PET-OMat) gave DFT its first guess, and found no other low minimum by pushing the atoms around this vacancy. Five further starting structures for DFT had a new bond or two between the vacancy's anions, or one anion moved into the empty site. One of the first kind gave the lowest form, though those anions moved apart again. Also relaxed: the same site from a starting structure with bonded anions, 0.02 eV higher (its largest move is O's 0.32 Å); the same site from its first guess, 0.11 eV higher (its largest move is O's 0.30 Å and its highest filled level lies about 0.4 eV above the valence band)."]}, "run_times": {"this_property": ["The learned potential PET-OMat, relaxations of a supercell with a vacancy (71 atoms, 1 defect position): 49 s on 16 vCPUs (AMD EPYC).", "r²SCAN+U+rVV10 relaxation in a fixed cell, 17 runs (6 k-points, spin-polarised): from 90 s (72 atoms, 5 steps) to 16 min (71 atoms, 32 steps) on 16 vCPUs, summing to 1.9 h.", "r²SCAN+U+rVV10 single point (12 atoms, 36 k-points, spin-polarised): 21 s on 4 vCPUs (Intel Xeon).", "r²SCAN+U+rVV10 single point, 7 runs (spin-polarised): from 14 s (12 atoms, 96 k-points) to 2.7 min (71 atoms, 16 k-points) on 16 vCPUs, summing to 10 min.", "r²SCAN+U+rVV10 relaxation in a fixed cell, 2 runs (71 atoms, 6 k-points, spin-polarised): 27 min (8 steps) and 50 min (13 steps) on 16 vCPUs (Intel Xeon).", "r²SCAN+U+rVV10 relaxation in a fixed cell (71 atoms, 6 k-points, spin-polarised, 20 steps): 2.3 h on 32 vCPUs (Intel Xeon).", "r²SCAN+U+rVV10 relaxation in a fixed cell, with its SCF unconverged (71 atoms, 6 k-points, spin-polarised, 4 steps): 17 min on 16 vCPUs (AMD EPYC).", "Together these used 132 vCPU-hours.", "Its runs, timed or not, include those on the perfect crystal, but not any shared ones behind its element's energy."]}}